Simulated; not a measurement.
{"formula": "Ca2LaS3", "space_group": "Immm", "property": "optical response and colour of a metal", "method": {"name": "r²SCAN", "program": "dft", "known_error": "In our tests on 21 metals, its reflectance near 633 nm missed the measured one by 4 percentage points in the median, but by 19 to 28 in copper, TiN and AuAl₂, and in an earlier test by 38 in VN."}, "notes": ["The spectrum is that of independent particles, without local fields or spin–orbit coupling. The free electrons' damping isn't calculated, but taken as 0.1 eV. The transitions between bands are smeared by 0.1 eV, and their lifetimes, which would smooth peaks and dips, are left out.", "A reflectance is a flat surface's at normal incidence, and the colour is that of its mirror reflection in daylight. They and ε are means over polarisations. The film is free-standing and has that mean ε, and the sunlight is AM1.5G. The sphere is far smaller than the wavelength, and a value for a range is a mean over photon energy. The dip is the lowest clear local minimum from 390 to 750 nm, and its place is only rough.", "r²SCAN misplaces the f levels of La, so the transitions from or to them are unreliable.", "The lowest plasmon is taken as the first energy at which ε₁ rises through zero with an ε₂ under 2, or under 5 if that zero is sharp. The strongest peak of energy loss can lie far higher."], "values": {"unscreened_plasma_energy_of_free_electrons_eV": 3.63, "least_unscreened_plasma_energy_over_polarisations_eV": 3.36, "polarisation_of_plasmon_and_onset": "along a", "lowest_plasmon_eV": 1.57, "interband_onset_eV": null, "width_of_clear_window_above_plasmon_eV": 0.17, "reflectance_percent": {"450 nm": 9, "550 nm": 7, "633 nm": 11, "650 nm": 11}, "permittivity_at_633_nm": {"ε1": 1.6, "ε2": 1.8}, "dip_in_reflectance": {"wavelength_nm": 740, "reflectance_percent": 5}, "interband_ε2": {"0.5 eV": 0.73, "0.75 eV": 1.8, "1 eV": 1.3, "1.25 eV": 0.74, "1.5 eV": 0.45, "2 eV": 1.5, "3 eV": 0.33, "5 eV": 3.8}, "colour_CIELAB": {"L*": 34, "a*": 11, "b*": -4, "C*": 12}, "sunlight_absorbed_by_an_opaque_piece_percent": 64, "daylight_through_a_10_nm_film_percent": 87, "width_of_hyperbolic_range_eV": 0.0, "absorption_of_a_small_sphere_in_water_um2_per_um3": {"400 to 700 nm": 6.7, "700 to 1350 nm": 29}, "mean_interband_ε2_from_800_to_2500_nm": 1.0}, "structure": {"cell": {"a": 4.054, "b": 5.774, "c": 12.266}, "sites": [["Ca", "4i", 0, 0, 0.3329], ["La", "2a", 0, 0, 0], ["S", "2d", 0.5, 0, 0.5], ["S", "4j", 0.5, 0, 0.1725]], "relaxed_in": "r²SCAN", "starting_structure": "a calculated one from the Alexandria database"}, "ground_state": {"method": "r²SCAN", "program": "dft", "energy_above_hull_meV_per_atom": 58, "magnetic_order": "none"}, "notes_on_the_results": {"notes": ["The free electrons' plasma energy is 3.63 eV (3.8 along a, 3.7 along b and 3.4 along c). The plasmon is given for light polarised along a, where the crystal conducts best. With the transitions between bands, the lowest plasmon lies at 1.57 eV, where that polarisation's ε₁ rises through zero and ε₂, with the free electrons' part, is 0.62. By axis, the lowest plasmons are: 1.57 eV along a, 1.52 eV along b and 1.61 eV along c.", "Up to 8 eV, the mean ε₂ of the transitions between bands has local peaks of 2.5 at 0.8 eV, 1.7 at 1.9 eV and 7.1 at 5.8 eV. For light polarised along a, the ε₂ of the transitions between bands is already over 1 at 0.3 eV, the lowest energy that is looked at, so no onset is given. But it falls under 1 higher up. Counting only energies below 5 eV, it stays there longest from 2.28 eV, and that stretch ends at 3.71 eV. It stays under 1 from the plasmon up to 1.74 eV, which is a clear window of 0.17 eV.", "At 633 nm, by axis, ε is 1.1 + 2.8i along a, 1.4 + 2.0i along b and 2.3 + 0.69i along c. Depending on the polarisation, it reflects 17% along a, 10% along b and 5% along c, a contrast of 12 points.", "Between 0.5 and 5 eV, a small sphere of it in water absorbs with its most prominent peak at 1.29 eV, where its cross-section for each volume is 104 μm² per μm³ and ε is −3.6 + 0.80i for the polarisation that absorbs most. The sphere's plasmon needs ε₁ near −3.5 and a small ε₂.", "From 1.53 eV to 1.61 eV, ε₁ is negative for one polarisation and positive for another. But to count as hyperbolic it has to be larger in size than ε₂ in both, and no such range is 0.05 eV wide. Within that stretch it comes nearest at 1.55 eV, where ε is −0.25 + 0.60i along a, 0.35 + 0.64i along b and −0.58 + 1.1i along c."]}, "run_times": {"this_property": ["r²SCAN single point with independent-particle optics (6 atoms, 432 k-points, 89 bands, k·p interpolation between the k-points): 2.1 min on 4 vCPUs (Intel Xeon)."]}}